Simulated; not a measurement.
{"formula": "Ti6TaIn5", "space_group": "Cmmm", "property": "altermagnetism and spin splitting", "method": {"name": "r²SCAN", "program": "dft", "known_error": "Its classing of a given order agreed with a second analysis for all 137 antiferromagnets in our tests, so it is as sure as the calculated order and structure."}, "notes": ["The values leave out spin–orbit coupling.", "The remaining notes are on the crystal's structure and ground state.", "r²SCAN can give a metal moments that are too large, or that the real one lacks, and can choose the wrong order."], "caution": "The crystal's structure or ground state is in some doubt; see the notes after the results.", "structure": {"cell": {"a": 4.181, "b": 12.946, "c": 8.429}, "sites": [["Ti", "4k", 0, 0, 0.2387], ["Ti", "8n", 0, 0.3373, 0.2414], ["Ta", "2b", 0.5, 0, 0], ["In", "2c", 0.5, 0, 0.5], ["In", "4i", 0, 0.1625, 0], ["In", "4j", 0, 0.1674, 0.5]], "relaxed_in": "r²SCAN", "starting_structure": "a calculated one from the Alexandria database"}, "values": {"is_altermagnet": false, "largest_spin_moment_within_a_sphere_μB": 0.68, "best_other_order_less_best_altermagnet_meV_per_magnetic_atom": -7.7}, "ground_state": {"method": "r²SCAN", "program": "dft", "energy_above_hull_meV_per_atom": 41, "magnetic_order": "antiferromagnetic", "kind_of_order_is_decided_in_this_method": false}, "notes_on_the_results": {"notes": ["In the calculated order, spins are parallel out to 4.21 Å, and opposed in all of the Ti2–Ti2 pairs at 4.36 Å and in none of the Ti1–Ti2 pairs at 4.37 Å. An element's sites are numbered as they come in the structure. The real crystal's pattern can be another.", "It isn't an altermagnet, since a translation takes one spin's atoms to the other's, which makes the two spins' bands the same at every k-point. Of the orders that were searched, the best altermagnet lies 7.7 meV per Ti higher. That compares the best order of each sort on the structure and k-points of the search's rougher runs, and so leaves out what each gains by relaxing.", "The remaining notes are on the crystal's structure and ground state.", "The magnetic order is undecided, since the lowest states are too close to rank with confidence."]}}